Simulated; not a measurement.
{"formula": "Si2C3H6Cl4", "space_group": "P-1", "property": "refractive index and optical absorption", "method": {"name": "r²SCAN+rVV10 by independent particles, moved to HSE06's gap, without excitons, local fields, phonons or spin–orbit coupling", "program": "dft", "known_error": "In our tests on three crystals of molecules or rare-gas atoms the refractive index was 6 to 9% too high, partly because their relaxed cells are denser than the measured ones."}, "notes": ["The onsets rest on HSE06's gap, which is too narrow in such crystals, and leave out excitons, which lower a real edge and so take back much of that error, or reverse it. In our two tests, that gap lay 0.3 and 0.4 eV above the measured edge of absorption.", "Coordinates of k are in the reciprocal axes of the conventional cell.", "The remaining notes are on the crystal's structure and ground state.", "In a crystal of molecules, the gap in r²SCAN+rVV10 was typically 35 to 45% narrower than by G₀W₀ in our tests."], "structure": {"cell": {"a": 6.633, "b": 8.795, "c": 9.048, "alpha": 82.83, "beta": 67.77, "gamma": 70.48}, "sites": [["Si", "2i", 0.0865, 0.4718, 0.1546], ["Si", "2i", 0.1819, 0.154, 0.7578], ["C", "2i", -0.0104, 0.1115, 0.6773], ["C", "2i", 0.0504, 0.321, 0.9073], ["C", "2i", 0.2212, 0.3282, 0.984], ["H", "2i", 0.062, 0.7915, 0.4014], ["H", "2i", 0.0944, 0.7112, 0.0003], ["H", "2i", 0.1643, 0.9012, 0.2262], ["H", "2i", 0.0781, -0.0009, 0.6093], ["H", "2i", 0.2943, 0.2091, 0.0288], ["H", "2i", 0.3655, 0.3616, 0.8947], ["Cl", "2i", 0.1558, 0.6147, 0.6724], ["Cl", "2i", 0.3279, 0.4713, 0.2442], ["Cl", "2i", 0.3219, 0.9474, 0.8695], ["Cl", "2i", 0.4551, 0.2, 0.576]], "relaxed_in": "r²SCAN+rVV10", "starting_structure": "a measured one from the Crystallography Open Database"}, "values": {"refractive_index_at_long_wavelengths": 1.67, "electronic_permittivity": 2.79, "refractive_index_at_589_nm": 1.69, "refractive_index_at_589_nm_by_polarisation": {"at 43° from b": 1.66, "at 31° from c": 1.7, "at 28° from a": 1.71}, "birefringence_at_long_wavelengths": 0.048, "birefringence_at_589_nm": 0.05, "abbe_number": 51, "onset_of_direct_absorption_at_1_per_μm_eV": 6.82, "onset_above_band_gap_eV": 0.25, "onset_of_direct_absorption_at_10_per_μm_eV": 7.7, "direct_absorption_at_589_nm_per_μm": 0, "efficiency_of_an_ideal_solar_cell_0.5_μm_thick_by_direct_absorption_percent": 0.0}, "ground_state": {"method": "r²SCAN+rVV10", "program": "dft", "energy_above_hull_meV_per_atom": 28, "magnetic_order": "none"}, "notes_on_the_results": {"notes": ["Every transition is moved up by 0.84 eV, which makes the least direct gap 6.64 eV, as in HSE06. The band gap in HSE06 is 6.58 eV, and without phonons nothing is absorbed between the two.", "The transition across r²SCAN+rVV10's least direct gap, at a point near k = (0.11, 0.05, 0.23), is weak: its Kane energy 2|p|²/m is 0.15 eV, as a mean over polarisations. The first transition at that point whose mean Kane energy is 1 eV or more lies 1.01 eV higher.", "Some polarisation reaches 1 per μm at 6.74 eV, and at 7.54 eV all of them do, a spread of 0.79 eV. The first polarisation lies at 31° from b and the last at 53° from c, 84° apart.", "Up to 14 eV, the mean ε₂, smoothed by 0.1 eV, has a peak of 5.4 at 10.0 eV."]}, "run_times": {"this_property": ["HSE06 single point with band energies (30 atoms, 12 k-points, bands at 10 k-points): 22 s on 16 vCPUs (AMD EPYC).", "r²SCAN+rVV10 single point with independent-particle optics (30 atoms, 45 k-points, 157 bands, k·p interpolation between the k-points): 32 s on 16 vCPUs (AMD EPYC).", "r²SCAN+rVV10 single point with independent-particle optics (30 atoms, 45 k-points, 1 k-point for the optics, 65 empty bands): 19 s on 16 vCPUs (AMD EPYC).", "Together these used 19 vCPU-minutes."]}}